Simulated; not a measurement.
{"material": "amorphous Zn₆₃In₂₄Ga₁₃ oxide", "nominal_atomic_percent": {"Ga": 5.95, "In": 10.98, "O": 54.23, "Zn": 28.83}, "how_its_cells_were_made": "The learned potential PET-MAD-S 1.6 cooled 6 melts of about 98 atoms (starting temperature 2700 to 3500 K) at 59 to 76 K/ps, with its pressure corrected to DFT's, to 45% of their starting temperature, and then to 300 K in a few ps. VASP, in r²SCAN+rVV10 without spin, then relaxed each glass's atoms and volume at 0 K. Springs kept the hot anions from pairing. So fast a quench leaves more disorder than a real glass has, and the composition may really crystallise or unmix.", "cell": "Number 6 of 6. One cell's values scatter about the glass's.", "atoms_in_the_cell": {"Ga": 6, "In": 12, "O": 56, "Zn": 29}, "structure": {"method": "A learned potential's quench, last relaxed in r²SCAN+rVV10 by our DFT code.", "cubic_cell_side_angstrom": 10.902, "positions_angstrom": {"Ga": [[4.85, 8.89, 10.53], [0.61, 10.26, 2.63], [1.24, 7.86, 8.56], [10.77, 10.41, 10.0], [4.13, 8.05, 7.51], [9.41, 7.16, 0.88]], "In": [[5.76, 7.68, 4.76], [6.61, 4.21, 1.53], [3.57, 6.04, 10.46], [6.76, 6.54, 9.6], [6.2, 10.86, 5.28], [2.07, 2.89, 9.39], [2.7, 5.88, 5.85], [5.6, 3.87, 4.93], [3.29, 0.35, 4.16], [10.52, 3.5, 6.57], [2.92, 2.38, 6.27], [5.26, 0.56, 8.35]], "O": [[3.85, 4.19, 5.95], [8.56, 8.5, 1.93], [9.22, 5.04, 7.18], [2.77, 2.27, 0.55], [8.84, 6.33, 10.16], [6.83, 5.78, 4.93], [0.21, 6.88, 1.56], [8.98, 0.21, 9.79], [4.46, 0.12, 2.3], [8.52, 3.2, 0.22], [10.25, 2.1, 5.02], [4.96, 4.3, 2.98], [7.97, 5.93, 1.79], [10.61, 7.1, 7.93], [5.2, 7.43, 2.77], [1.15, 9.69, 8.82], [6.95, 10.83, 7.23], [0.19, 4.23, 2.5], [7.14, 3.02, 5.97], [7.45, 0.86, 3.9], [7.57, 7.61, 7.81], [9.75, 6.75, 4.34], [3.36, 1.49, 8.23], [1.84, 0.48, 5.86], [3.55, 8.24, 0.77], [9.3, 2.45, 8.02], [7.74, 0.31, 1.28], [2.44, 6.54, 3.9], [3.5, 4.38, 9.23], [0.32, 4.19, 10.07], [4.71, 1.51, 5.32], [2.81, 5.11, 1.3], [5.61, 5.32, 0.01], [9.72, 10.17, 6.85], [2.18, 9.71, 3.27], [8.06, 3.66, 3.14], [10.16, 10.06, 3.85], [4.69, 7.51, 9.23], [7.44, 8.91, 4.94], [0.72, 5.09, 5.52], [4.71, 9.57, 4.59], [9.84, 8.73, 10.43], [6.57, 4.93, 8.27], [5.0, 10.67, 10.28], [2.51, 2.35, 3.7], [6.37, 2.2, 9.11], [0.55, 1.34, 9.95], [2.38, 7.48, 7.22], [4.73, 6.86, 6.29], [0.86, 10.05, 0.79], [1.39, 3.11, 7.45], [5.8, 2.33, 1.05], [4.12, 9.84, 7.55], [10.86, 1.18, 2.33], [6.62, 8.35, 10.87], [1.68, 6.94, 10.08]], "Zn": [[8.35, 2.43, 4.64], [1.19, 1.3, 0.88], [5.29, 3.81, 9.35], [7.37, 1.64, 10.75], [9.91, 2.57, 9.89], [7.55, 3.27, 7.84], [3.83, 6.0, 2.73], [3.96, 9.05, 2.58], [1.53, 8.19, 0.68], [8.11, 9.15, 6.74], [0.91, 5.14, 0.78], [8.98, 0.35, 2.73], [9.02, 8.48, 3.85], [10.3, 6.43, 6.15], [10.81, 0.15, 5.56], [3.32, 3.35, 2.19], [9.15, 7.95, 8.86], [2.34, 10.7, 7.67], [4.27, 1.08, 0.58], [8.14, 9.7, 0.17], [10.11, 5.36, 8.99], [8.77, 0.6, 7.89], [9.48, 3.64, 1.76], [0.63, 2.65, 3.6], [8.35, 5.54, 3.72], [6.81, 7.54, 1.78], [6.22, 0.9, 2.38], [7.4, 5.85, 6.77], [0.6, 5.98, 3.51]]}}, "density": {"method": "The volume that VASP's r²SCAN+rVV10 gave after the learned potential's quench.", "known_error": "It was 4% from the measured density (root mean square) in 45 oxide glasses and dense films.", "g_per_cm3": 5.88}, "thermal_conductivity": {"method": "Calculated by the harmonic theory of Allen and Feldman, in r²SCAN+rVV10 without spin, by our plane-wave PAW DFT code. That relaxed the cell's atoms again at its volume, to 0.003 eV/Å, and found its force constants by perturbation theory, at 500 eV and Γ. They were interpolated to 4×4×4 wavevectors, with the long-ranged forces of the Born charges. A mode's diffusivity sums its couplings to the others by the heat flux, and we gave that sum's delta function a Gaussian's standard deviation of 0.93 meV, which is four spacings of the lower half of the modes. The modes have Bose–Einstein statistics, and the structure is frozen at every temperature. Anharmonicity, the long free paths of sound waves, any electrons' heat and a film's interfaces are left out.", "known_error": "It usually reads low, and it failed its check on films. For about 55 bulk oxide glasses at room temperature, it gave a median 0.8 of the measured value, and 0.65 to 1.1 for eight in ten. About a quarter of those were measured as diffusivities, which we multiplied by our own heat capacities. For 19 oxide and nitride films the median was 0.8 too, but that range was 0.5 to 1.6, and it predicted the changes between one laboratory's films no better than assuming none. In–Zn and In–Ga–Zn oxides read 0.45 to 0.75, and no oxide of Hf or Zr could be checked. Other temperatures are nearly unchecked, and the cold values can be much lower still, as Si₃N₄'s was at 100 K.", "at_300_k_w_per_m_k": 0.786, "along_x_y_and_z_at_300_k_w_per_m_k": [0.826, 0.75, 0.783], "by_temperature_w_per_m_k": {"100 K": 0.476, "150 K": 0.605, "200 K": 0.69, "250 K": 0.747, "300 K": 0.786, "400 K": 0.833, "500 K": 0.858, "600 K": 0.872}}, "dielectric_response": {"method": "Perturbation theory in r²SCAN+rVV10 by our DFT code, on a shifted 2×2×2 mesh, with the ions' part from the harmonic modes at Γ. One soft mode can dominate that part in a cell.", "known_error": "These weren't themselves checked against measurements. In 356 oxide cells both constants were a median 2% above those of a method in VASP, whose static constant erred by about 25% against measured oxides. That one was 1.6 to 1.8 times too high for five of nine films with much La or Zr, and only 0.4 to 0.6 of the four highest measured constants, those of Nb₂O₅, SrTa₂O₆, LaLuO₃ and a bismuth borate.", "electronic_dielectric_constant": 4.23, "static_dielectric_constant": 12.7, "mean_born_charges_e": {"Ga": 2.88, "In": 3.19, "O": -2.07, "Zn": 2.09}}, "run_times": ["r²SCAN+rVV10 relaxation, perturbation theory with a field and Allen–Feldman sums in our DFT code (103 atoms): 586 s on 16 vCPUs (AMD EPYC)."]}